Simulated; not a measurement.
{"formula": "Li3Cr2NpS6", "space_group": "C2/m", "property": "Bader charges", "method": {"name": "r²SCAN, with Bader's analysis of the density", "program": "our DFT code", "known_error": "In our tests on over 100 crystals, our DFT code's and VASP's mean charges of an element differed by 0.01 e in the median, and by about 0.3 e at most, in perchlorates, where our DFT code's match a calculation with all the electrons."}, "notes": ["A Bader charge is not an oxidation state: in a salt it's usually smaller, and in an alloy it also counts how the atoms share the space.", "Our own script averages the atoms' charges, and gives any maximum of the density on a bond between two like atoms of a non-metal or metalloid to those atoms.", "The values leave out spin–orbit coupling.", "The remaining notes are on the crystal's structure and ground state.", "A partly filled 5f shell has several states in r²SCAN, and a calculation can end in one that is up to 0.1 eV per atom above the lowest, with another gap and another ranking of the magnetic orders.", "The ground state's moments on neptunium are the spins alone, without the orbital moments that spin–orbit coupling brings. The real moments on neptunium, and their order, may be quite different, or they may vanish.", "r²SCAN puts the filled 5f levels of neptunium too high and the empty ones too low, so the real gap may be much wider than r²SCAN's.", "With spin–orbit coupling a gap in r²SCAN is usually too narrow, so it needn't be nearer the real one than the gap without.", "r²SCAN can choose the wrong magnetic order, or give one to a crystal that really has none."], "caution": "The crystal's structure or ground state is in some doubt; see the notes after the results.", "values": {"mean_charges_e": {"Li": 0.9, "Cr": 1.4, "Np": 1.88, "S": -1.23}, "mean_basin_volumes_Å3": {"Li": 3.7, "Cr": 10.0, "Np": 19.4, "S": 26.8}}, "structure": {"cell": {"a": 6.321, "b": 10.979, "c": 6.454, "beta": 109.04}, "sites": [["Li", "2a", 0, 0, 0], ["Li", "4g", 0, 0.332, 0], ["Cr", "4h", 0, 0.1671, 0.5], ["Np", "2d", 0, 0.5, 0.5], ["S", "4i", 0.2106, 0, 0.7364], ["S", "8j", 0.2392, 0.1845, 0.267]], "relaxed_in": "r²SCAN", "starting_structure": "a calculated one from the Alexandria database"}, "ground_state": {"method": "r²SCAN", "program": "our DFT code", "energy_above_hull_meV_per_atom": 52, "magnetic_order": "antiferromagnetic"}, "notes_on_the_results": {"notes": ["The remaining notes are on the crystal's structure and ground state.", "In its magnetic order, a distortion strains the crystal by up to 0.3% and shifts atoms by up to 0.03 Å, which is averaged out in the structure that is given."]}, "run_times": {"this_property": ["Our DFT code, r²SCAN single point with Bader charges (24 atoms, 108 k-points, spin-polarised): 7.8 min on 16 vCPUs (Intel Xeon)."]}}